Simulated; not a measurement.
{"formula": "CuTe2", "space_group": "Pa-3", "property": "vacancy", "of": {"defect": "Te vacancy", "charge": 0}, "method": {"name": "r²SCAN supercell, relaxed in a fixed cell", "program": "dft", "known_error": "In 25 pure metals the vacancy's energy was 0.3 eV from the measured one on average and up to 1.1 eV off; no alloy or metallic compound was checked, and of magnetic compounds only two oxides, whose O vacancies were 0.3 and 0.9 eV too high."}, "notes": ["It is in a supercell of 48 atoms that repeats every 11.5 Å.", "The values leave out spin–orbit coupling.", "The remaining notes are on the crystal's structure and ground state.", "A real form can lie above another if it is made at high pressure or temperature. DFT can also misrank two forms, as r²SCAN puts rutile above anatase, and hcp Co above bcc."], "caution": "Some of these results are doubtful; see the notes after them.", "structure": {"cell": {"a": 6.638}, "sites": [["Cu", "4a", 0, 0, 0], ["Te", "8c", 0.3792, 0.3792, 0.3792]], "relaxed_in": "r²SCAN", "starting_structure": "a calculated one from the Materials Project"}, "values": {"formation_energy_with_its_atom_put_in_its_element_eV": 0.59, "the_same_with_no_atom_moved_eV": 1.11, "element_as": "trigonal Te (space group P3_121)", "change_of_net_moment_muB": 0.0}, "ground_state": {"method": "r²SCAN", "program": "dft", "energy_above_hull_meV_per_atom": 56, "magnetic_order": "none"}, "notes_on_the_results": {"notes": ["Relaxing moves the nearest atoms: 3 Cu by 0.30 Å outwards; 1 Te by 0.08 Å inwards.", "A learned potential (PET-OMat) gave DFT its first guess, and found no other low minimum by pushing the atoms around this vacancy.", "The crystal lies above a mixture that has elemental Te, so Te's chemical potential in it may be above the element's, which would raise the energy by as much.", "The remaining notes are on the crystal's structure and ground state.", "Another structure of this formula, one built by analogy with a form of AuTe₂, in space group P2/c, lies 20 meV per atom below the crystal."]}, "run_times": {"this_property": ["The learned potential PET-OMat, relaxations of a supercell with a vacancy (47 atoms, 1 defect position): 36 s on 16 vCPUs (AMD EPYC).", "r²SCAN relaxation in a fixed cell, 2 runs (3×3×3 k-mesh): 61 s (48 atoms, 5 steps) and 70 s (47 atoms, 6 steps) on 16 vCPUs (Intel Xeon).", "r²SCAN single point, 4 runs (47 atoms): from 63 s (3×3×3 k-mesh) to 3.5 min (5×5×5 k-mesh) on 16 vCPUs (Intel Xeon), summing to 9.9 min.", "r²SCAN single point, 2 runs (12 atoms): 11 s (108 k-points) and 27 s (500 k-points) on 4 vCPUs (Intel Xeon).", "Together these used 3.4 vCPU-hours.", "Its runs, timed or not, include those on the perfect crystal, but not any shared ones behind its element's energy."]}}